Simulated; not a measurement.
{"formula": "La2Rh2Sn3", "space_group": "C2/m", "property": "plasma frequency and Fermi velocity", "method": {"name": "r²SCAN", "program": "The DFT code and BoltzTraP2 26.3.1", "known_error": "In our tests on 28 metals, its plasma frequencies missed the measured ones by 13% in the median and were mostly too high, most of all in the magnets Fe and FeSn, at 1.7 and 2.6 times the measured."}, "notes": ["BoltzTraP2 interpolated the bands from 1016 irreducible k-points. The sums over the Fermi surface are at 300 K, without spin–orbit coupling. The plasma frequency is Drude's, unscreened. All electrons are taken to have one mean free path λ, which isn't calculated. Correlations that make electrons heavier are left out."], "structure": {"cell": {"a": 10.875, "b": 4.46, "c": 7.485, "beta": 115}, "sites": [["La", "4i", 0.354, 0, 0.2105], ["Rh", "4i", 0.3637, 0, 0.7819], ["Sn", "2a", 0, 0, 0], ["Sn", "4i", 0.1302, 0, 0.4465]], "relaxed_in": "r²SCAN", "starting_structure": "a calculated one from the Alexandria database"}, "values": {"plasma_frequency_eV": 3.47, "rms_fermi_velocity_1e5_m_per_s": 4.13, "resistivity_times_mean_free_path_1e-16_ohm_m2": 18.2, "lowest_plasma_frequency_eV": 2.89, "highest_plasma_frequency_eV": 4.19, "resistivity_times_mean_free_path_along_best_axis_1e-16_ohm_m2": 13.1, "resistivity_times_mean_free_path_along_worst_axis_1e-16_ohm_m2": 25.4}, "ground_state": {"method": "r²SCAN", "program": "dft", "energy_above_hull_meV_per_atom": 105, "magnetic_order": "none"}, "notes_on_the_results": {"notes": ["The plasma frequency is 4.19 eV at 6° from [10−1], 3.21 at 17° from [101] and 2.89 along b, with a root mean square of 3.47. On their own k-mesh, these sums have 0.64 states per eV and atom at the Fermi level.", "The resistivity times λ is 13.1 × 10⁻¹⁶ Ω m² at 8° from [10−1], 20.3 at 14° from [101] and 25.4 along b, with a harmonic mean of 18.2."]}, "run_times": {"this_property": ["r²SCAN single point with band energies, 5 runs (7 atoms, 288 k-points): from 12 s (bands at 134 k-points) to 20 s (bands at 1,016 k-points) on 16 vCPUs (AMD EPYC), summing to 76 s.", "BoltzTraP2, band interpolation and Boltzmann transport, 3 runs (7 atoms): from 4 s (5 bands, 134 irreducible k-points) to 6 s (6 bands, 1,016 irreducible k-points) on 4 vCPUs (Intel Xeon), summing to 14 s.", "Together these used 21 vCPU-minutes."]}}